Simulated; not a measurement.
{"formula": "Zr4Ru2In5", "space_group": "P2/m", "property": "plasma frequency and Fermi velocity", "method": {"name": "r²SCAN", "program": "The DFT code and BoltzTraP2 26.3.1", "known_error": "In our tests on 28 metals, its plasma frequencies missed the measured ones by 13% in the median and were mostly too high, most of all in the magnets Fe and FeSn, at 1.7 and 2.6 times the measured."}, "notes": ["BoltzTraP2 interpolated the bands from 1783 irreducible k-points. The sums over the Fermi surface are at 300 K, without spin–orbit coupling. The plasma frequency is Drude's, unscreened. All electrons are taken to have one mean free path λ, which isn't calculated. Correlations that make electrons heavier are left out."], "values": {"plasma_frequency_eV": 2.99, "rms_fermi_velocity_1e5_m_per_s": 3.57, "resistivity_times_mean_free_path_1e-16_ohm_m2": 21.8, "lowest_plasma_frequency_eV": 2.42, "highest_plasma_frequency_eV": 3.48, "resistivity_times_mean_free_path_along_best_axis_1e-16_ohm_m2": 17.0, "resistivity_times_mean_free_path_along_worst_axis_1e-16_ohm_m2": 28.6}, "structure": {"cell": {"a": 7.627, "b": 3.271, "c": 9.381, "beta": 94.06}, "sites": [["Zr", "2m", 0.2913, 0, 0.5605], ["Zr", "2m", 0.316, 0, 0.1469], ["Ru", "2n", 0.4177, 0.5, 0.3576], ["In", "1b", 0, 0.5, 0], ["In", "2n", 0.0382, 0.5, 0.3297], ["In", "2n", 0.3387, 0.5, 0.8579]], "relaxed_in": "r²SCAN", "starting_structure": "a calculated one, made by putting other elements into a structure from the Materials Project or the Crystallography Open Database and relaxing it with the learned potential PET-OMat"}, "ground_state": {"method": "r²SCAN", "program": "dft", "energy_above_hull_meV_per_atom": 23, "magnetic_order": "none"}, "notes_on_the_results": {"notes": ["The plasma frequency is 3.48 eV along b, 2.96 at 14° from the normal to the ab plane and 2.42 at 14° from a, with a root mean square of 2.99. On their own k-mesh, these sums have 0.57 states per eV and atom at the Fermi level.", "The resistivity times λ is 17.0 × 10⁻¹⁶ Ω m² along b, 22.7 at 8° from the normal to the ab plane and 28.6 at 8° from a, with a harmonic mean of 21.8."]}, "run_times": {"this_property": ["r²SCAN single point with band energies, 8 runs (11 atoms, 180 k-points): from 11 s (bands at 95 k-points) to 34 s (bands at 892 k-points) on 16 vCPUs (AMD EPYC), summing to 3.0 min.", "BoltzTraP2, band interpolation and Boltzmann transport, 4 runs (11 atoms, 6 bands): from 2 s (95 irreducible k-points) to 12 s (1,783 irreducible k-points) on 4 vCPUs (Intel Xeon), summing to 21 s.", "Together these used 50 vCPU-minutes."]}}